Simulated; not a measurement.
{"formula": "Mg3Pt", "space_group": "P6_3/mmc", "property": "relaxed structure and formation energy", "method": {"name": "r²SCAN", "program": "our DFT code", "known_error": "On alloys and other crystals with few anions or none in our tests, it missed measured formation enthalpies by 0.05 eV per atom and volumes by 1.5% on average."}, "notes": ["A learned potential took the relaxation's first steps, and DFT finished it. No distortion of lower symmetry was looked for, except any that an order of spins or orbitals brings, so the crystal may be unstable against one.", "The values with spin–orbit coupling rest on a further run, with no atom moved. All the others leave it out. In our tests on six compounds, our DFT code and VASP differed by 0.01 eV per atom on average in the coupling's effect on the formation energy.", "The hull is built from a list of measured and predicted phases of these elements, in the same method. Most of those were relaxed by a learned potential and then loosely by DFT, which in a few left the potential's cell as it was.", "In our tests the cohesive energies of 22 transition metals missed by 0.4 eV per atom on average, and a compound carries its elements' errors in proportion.", "The states at the Fermi level are averaged over about 0.1 eV.", "A label such as Mg1 counts that element's sites, in the structure's order.", "The formation energy is relative to hcp Mg and fcc Pt.", "A real form can lie above another if it is made at high pressure or temperature. DFT can also misrank two forms, as r²SCAN puts rutile above anatase, and hcp Co above bcc."], "structure": {"cell": {"a": 4.597, "c": 8.273}, "sites": [["Mg", "2b", 0, 0, 0.25], ["Mg", "4f", "1/3", "2/3", 0.5771], ["Pt", "2c", "1/3", "2/3", 0.25]], "relaxed_in": "r²SCAN", "before_relaxation": {"source": "a calculated one from the Materials Project", "space_group": "P6_3/mmc", "cell": {"a": 4.587, "c": 8.294}, "sites": [["Mg", "2b", 0, 0, 0.25], ["Mg", "4f", "1/3", "2/3", 0.5764], ["Pt", "2c", "1/3", "2/3", 0.25]]}}, "values": {"formation_energy_eV_per_atom": -0.603, "energy_above_hull_meV_per_atom": 17, "cohesive_energy_eV_per_atom": 3.31, "band_gap_eV": 0.0, "states_at_fermi_level_per_eV_per_atom": 0.48, "unenhanced_sommerfeld_coefficient_mJ_per_K2_per_mol_of_atoms": 1.12, "density_g_per_cm3": 5.88, "volume_Å3_per_atom": 18.93, "magnetic_order": "none", "formation_energy_with_spin_orbit_eV_per_atom": -0.588, "band_gap_with_spin_orbit_eV": 0.0, "states_at_fermi_level_with_spin_orbit_per_eV_per_atom": 0.42, "dimensions_of_bonding": 3, "is_polar": false, "nearest_neighbours_Å": {"Mg–Pt": 2.65}, "neighbours": {"Mg1": "3 Pt at 2.65 Å and 6 Mg at 3.01 Å", "Mg2": "4 Pt (1 at 2.71 and 3 at 3.01 Å) and 7 Mg (1 at 2.86, 3 at 2.94 and 3 at 3.01 Å)", "Pt": "11 Mg (3 at 2.65, 2 at 2.71 and 6 at 3.01 Å)"}, "lowest_mixture_of_other_formulas": [{"formula": "Mg21Pt8", "space_group": "I4_1/a", "share_of_atoms": 0.806, "formation_energy_eV_per_atom": -0.646, "structure_is_by_analogy": true}, {"formula": "Mg6Pt", "space_group": "Cmcm", "share_of_atoms": 0.194, "formation_energy_eV_per_atom": -0.346, "structure_is_from": "Alexandria"}], "energy_above_that_mixture_meV_per_atom": -15}, "measured": ["Measured on Mg3Pt (P63cm): formation enthalpy -215.6 kJ/mol (powder, 298 K, solution calorimetry).", "Measured on Mg3Pt (P63cm): formation enthalpy -215.6 kJ/mol, or -0.5586 eV/atom (powder, 298 K, solution calorimetry).", "Measured: volume 18.87 Å³/atom (diffraction)."], "notes_on_the_results": {"notes": ["The crystal lies 17 meV per atom above another structure of this formula, one from the Materials Project in space group P6_3cm. That structure has a formation energy of −0.620 eV per atom and 18.8 Å³ per atom, and is listed with 24 atoms in its primitive cell. On its own mesh of k-points, that structure's gap is zero in r²SCAN. The Materials Project or the COD lists a sample in that space group.", "The relaxed crystal is itself among the listed phases, one from the Materials Project, and the Materials Project or the COD lists a sample in its space group.", "No moments survive from a start with parallel spins."]}, "run_times": {"relaxation_and_ground_state": ["Our DFT code, r²SCAN single point, 4 runs (8 atoms): from 8 s (320 k-points, light settings) to 16 s (320 k-points, spin-polarised, light settings) on 4 vCPUs, summing to 47 s.", "Our DFT code, r²SCAN relaxation (8 atoms, 320 k-points, 4 steps): 33 s on 4 vCPUs (AMD EPYC).", "Our DFT code, r²SCAN single point with band energies (8 atoms, 405 k-points, bands at 128 k-points): 27 s on 4 vCPUs (AMD EPYC).", "Our DFT code, r²SCAN single point with density of states (8 atoms, 196 k-points, 1,568-point k-mesh for the density of states): 14 s on 4 vCPUs (Intel Xeon).", "Our DFT code, r²SCAN+SOC single point with density of states (8 atoms, 196 k-points, 1,568-point k-mesh for the density of states): 19 s on 16 vCPUs (AMD EPYC).", "Together these used 13 vCPU-minutes."]}}